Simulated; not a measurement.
{"formula": "NiPS3", "space_group": "C2/m", "property": "phonon spectrum", "method": {"name": "harmonic phonons by finite displacements in r²SCAN+rVV10", "program": "The DFT code for the forces and phonopy 4.13 for the interpolation, with our own scripts for the force constants and sums", "known_error": "In our tests of r²SCAN on magnetic insulators, mostly with a U, the highest optical frequency at Γ, without any longitudinal shift, was typically 1% from the measured one and at worst 35% (17 crystals), and the entropy, which lacks the spins' part, up to 22% too low (4)."}, "notes": ["The force constants are from frozen waves at 6 distinct wavevectors, on a superlattice that is at least 11 Å across.", "The LO–TO splitting is from Born charges and ε∞ found by perturbation theory with PBEsol+U, on the crystal as relaxed in PBEsol+U, with a U of 6.2 eV on Ni, so the longitudinal modes and the highest frequency are less sure than the rest.", "The optical frequencies at Γ are without the shift of the longitudinal modes.", "The sums over the modes are given whether or not the crystal survives to each temperature, and leave out anharmonicity, thermal expansion and the spins' part.", "An instability between the calculated wavevectors could be missed, as could a weak one to a uniform strain.", "The Debye temperature is that of a Debye spectrum with the same mean frequency, and can lie far from the usual one, which rests on the sound waves.", "The dispersion's lines are in the reciprocal axes of the conventional cell, and run from Γ up to the wave that doubles the primitive cell. A point with * is interpolated, which is least sure for the lowest branches, and can make a real mode imaginary. At ζ = 0 the longitudinal modes have their shift for that direction.", "Wavevectors q are in the reciprocal axes of the conventional cell. After ≡ comes the shortest equivalent one.", "The remaining notes are on the crystal's structure and ground state.", "Without a U, the gap in r²SCAN+rVV10 of a compound with moments on an open d shell can be several times too narrow.", "r²SCAN+rVV10 can choose the wrong magnetic order, or give one to a crystal that really has none."], "caution": "Some of these results are doubtful; see the notes after them.", "values": {"has_imaginary_modes": false, "highest_frequency_cm-1": 596, "optical_frequencies_at_gamma_cm-1": [117, 132, 132, 160, 175, 180, 184, 187, 194, 194, 223, 234, 236, 237, 255, 263, 266, 273, 280, 282, 383, 436, 555, 557, 569, 573, 574], "highest_longitudinal_frequency_at_gamma_cm-1": 596, "frequencies_at_zone_boundary_cm-1": {"q = (0, 0, 1/2)": [27, 28, 58, 118, 129, 131, 160, 174, 180, 184, 188, 193, 195, 224, 234, 235, 237, 245, 262, 266, 280, 281, 282, 384, 438, 553, 558, 570, 573, 575], "q = (1, 0, 0) ≡ (0, 1, 0)": [86, 90, 120, 122, 128, 136, 141, 174, 177, 179, 187, 206, 209, 211, 226, 235, 244, 249, 257, 262, 264, 276, 284, 382, 444, 555, 569, 575, 576, 595], "q = (1/2, 1/2, 0)": [86, 91, 121, 122, 129, 134, 147, 172, 182, 182, 183, 199, 207, 212, 226, 236, 244, 249, 255, 261, 265, 277, 284, 382, 444, 556, 574, 574, 575, 590], "q = (1/2, 1/2, 1/2)": [88, 89, 121, 124, 129, 134, 142, 172, 178, 182, 182, 204, 208, 210, 224, 232, 244, 250, 255, 266, 267, 275, 284, 384, 444, 558, 570, 577, 578, 588], "q = (1, 0, 1/2) ≡ (0, 1, 1/2)": [89, 90, 123, 126, 131, 135, 141, 170, 176, 183, 188, 204, 206, 209, 223, 229, 245, 250, 253, 265, 269, 278, 284, 383, 445, 561, 569, 574, 576, 589]}, "dispersion_cm-1": {"(ζ, 0, 0)": {"ζ = 0": [0, 0, 0, 117, 132, 133, 160, 175, 180, 184, 193, 194, 200, 223, 234, 236, 237, 255, 266, 270, 274, 280, 282, 383, 436, 555, 557, 573, 574, 590], "ζ = 1/2*": [75, 107, 110, 120, 133, 137, 153, 154, 177, 186, 188, 199, 210, 217, 220, 240, 242, 242, 251, 266, 274, 275, 285, 380, 443, 558, 569, 574, 581, 586], "ζ = 1": [86, 90, 120, 122, 128, 136, 141, 174, 177, 179, 187, 206, 209, 211, 226, 235, 244, 249, 257, 262, 264, 276, 284, 382, 444, 555, 569, 575, 576, 595]}, "(0, ζ, 0)": {"ζ = 0": [0, 0, 0, 117, 132, 133, 160, 175, 180, 187, 192, 194, 199, 223, 234, 236, 237, 255, 263, 273, 274, 280, 282, 383, 436, 555, 557, 569, 574, 596], "ζ = 1/2*": [41, 74, 102, 112, 134, 142, 157, 162, 168, 189, 194, 202, 206, 214, 220, 233, 240, 252, 263, 263, 273, 274, 287, 384, 441, 556, 562, 573, 575, 595], "ζ = 1": [86, 90, 120, 122, 128, 136, 141, 174, 177, 179, 187, 206, 209, 211, 226, 235, 244, 249, 257, 262, 264, 276, 284, 382, 444, 555, 569, 575, 576, 595]}, "(0, 0, ζ)": {"ζ = 0": [0, 0, 0, 117, 132, 133, 160, 175, 180, 184, 187, 194, 194, 223, 234, 236, 237, 255, 263, 266, 279, 280, 282, 383, 438, 555, 557, 569, 573, 574], "ζ = 1/4*": [19, 20, 40, 118, 131, 131, 160, 174, 180, 184, 187, 194, 195, 224, 232, 236, 238, 250, 264, 265, 280, 281, 281, 384, 438, 554, 558, 569, 573, 575], "ζ = 1/2": [27, 28, 58, 118, 129, 131, 160, 174, 180, 184, 188, 193, 195, 224, 234, 235, 237, 245, 262, 266, 280, 281, 282, 384, 438, 553, 558, 570, 573, 575]}}, "density_of_states": {"bin_width_cm-1": 40, "percent_of_modes": [1, 3, 8, 13, 14, 16, 19, 4, 0, 3, 0, 3, 0, 3, 14]}, "mean_frequency_cm-1": 271, "mean_frequency_by_element_cm-1": {"Ni": 156, "P": 413, "S": 262}, "debye_temperature_of_the_mean_frequency_K": 519, "widest_gap_cm-1": 108, "branch_groups": [{"branches": 23, "range_cm-1": [0, 287], "kinetic_energy_percent": {"S": 64, "Ni": 26, "P": 10}}, {"branches": 1, "range_cm-1": [378, 386], "kinetic_energy_percent": {"S": 86, "P": 14}}, {"branches": 1, "range_cm-1": [436, 445], "kinetic_energy_percent": {"S": 77, "P": 23}}, {"branches": 5, "range_cm-1": [553, 596], "kinetic_energy_percent": {"P": 66, "S": 34}}], "zero_point_energy_meV_per_atom": 50.3, "vibrational_free_energy_meV_per_atom": {"50 K": 50, "100 K": 48, "200 K": 36, "298 K": 15, "600 K": -89, "1000 K": -284}, "vibrational_entropy_J_per_K_mol_atoms": {"50 K": 1.5, "100 K": 6.4, "200 K": 16.5, "298 K": 24.4, "600 K": 40.3, "1000 K": 52.7}, "isochoric_heat_capacity_J_per_K_mol_atoms": {"50 K": 3.7, "100 K": 10.8, "200 K": 18.2, "298 K": 21.2, "600 K": 23.8, "1000 K": 24.5}, "isochoric_specific_heat_at_298_K_J_per_g_K": 0.57, "mean_on_site_force_constant_N_per_m": {"Ni": 95, "P": 376, "S": 160}, "rms_displacement_along_one_axis_at_298_K_Å": {"Ni": 0.096, "P": 0.084, "S": 0.093}, "rms_displacement_along_one_axis_at_0_K_Å": {"Ni": 0.047, "P": 0.045, "S": 0.051}, "rms_displacement_by_axis_at_298_K_Å": {"Ni": {"a": 0.084, "b": 0.086, "c": 0.113}, "P": {"a": 0.074, "b": 0.074, "c": 0.098}, "S": {"a": 0.085, "b": 0.085, "c": 0.106}}}, "measured": ["Measured: Debye temperature 210 K (layered van der Waals honeycomb, single crystal, calorimetric, specific heat).", "Measured: highest zone-centre phonon 588 cm⁻¹ (monoclinic layered, Raman spectroscopy).", "Measured: highest zone-centre phonon 588.4 cm⁻¹ (monoclinic layered, single crystal, 300 K, Raman)."], "structure": {"cell": {"a": 5.806, "b": 10.053, "c": 6.628, "beta": 106.88}, "sites": [["Ni", "4g", 0, 0.1666, 0], ["P", "4i", 0.4424, 0, 0.8295], ["S", "4i", 0.2384, 0, 0.241], ["S", "8j", 0.2516, 0.3287, 0.2403]], "relaxed_in": "r²SCAN+rVV10", "starting_structure": "a calculated one from the Materials Project"}, "ground_state": {"method": "r²SCAN+rVV10", "program": "dft", "energy_above_hull_meV_per_atom": 0, "magnetic_order": "antiferromagnetic"}, "notes_on_the_results": {"notes": ["The zone's boundary is listed only where a wave doubles the cell. The softest mode there has 51% of its kinetic energy on S, 33% on Ni and 16% on P, and moves the atoms mostly along b.", "The displacements are rough, since they rest on long waves that slide layers, chains or molecules past one another.", "The forces are those of its calculated antiferromagnetic order at 0 K."]}, "run_times": {"this_property": ["r²SCAN+rVV10 single point, 78 runs (spin-polarised): from 23 s to 83 s (both of those: 20 atoms, 96 k-points) on 16 vCPUs (AMD EPYC), summing to 68 min.", "PBEsol+U single point (20 atoms, 24 k-points, spin-polarised): 15 s on 4 vCPUs (AMD EPYC).", "PBEsol+U relaxation, 2 runs (20 atoms, spin-polarised): 16 s (96 k-points, 2 steps) and 22 s (24 k-points, 9 steps) on 16 vCPUs (AMD EPYC).", "PBEsol+U single point with band energies, 4 runs (20 atoms, 96 k-points, spin-polarised): from 11 s (bands at 15 k-points) to 24 s (bands at 76 k-points) on 16 vCPUs (AMD EPYC), summing to 75 s.", "PBEsol+U DFPT permittivity and Born charges with their ground state (20 atoms, 40 k-points, 192-point k-mesh for the field's response in a reduced basis, spin-polarised): 7.5 min on 16 vCPUs (AMD EPYC).", "phonopy, phonon spectrum and thermal properties from given force constants (10 atoms): 3 s on 4 vCPUs (Intel Xeon).", "phonopy, phonon density of states from given force constants (10 atoms): 2 s on 4 vCPUs (Intel Xeon).", "phonopy, phonon dispersion from given force constants (10 atoms): 1 s on 4 vCPUs (Intel Xeon).", "Together these used 21 vCPU-hours."]}}